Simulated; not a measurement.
{"step": "Si–H + H′₂ → Si–H′ + HH′", "site": "a dangling bond on Si, backed by two N and one O", "place": "3.5 Å into the amorphous Si₂N₂O from interface 1, Si(001) under Si₂N₂O", "stack": "Si₂N₂O on Si(001)", "series": ["a molecule that takes the H off one passivated site (at H178, a dangling bond on Si, backed by two N and one O) in a stack of Si₂N₂O on Si(001), by the molecule", "the step X–H + H′₂ → X–H′ + HH′ (X is the site's own atom), at the dangling bonds in a stack of Si₂N₂O on Si(001)"], "model": "The clean cell has 244 atoms and is 11.5 × 11.5 Å in the plane. It repeats 18 Å of Si and 10 Å of amorphous Si₂N₂O, with no vacuum. In the plane the Si has r²SCAN's lattice constant (a = 5.444 Å). The film is one small, fully bonded network of about 2.9 g/cm³, which stands in for the glass. The channel's atoms with one, two and three bonds to O or N number 2, 6 and 1 at interface 1, and 2, 6 and 1 at interface 2. The cell is one of 48 networks that were annealed by switching bonds under a model of springs, with eight H atoms on chosen sorts of site. The learned potential PET-MAD relaxed the lowest, and r²SCAN chose among eight for a low energy, a clean gap, a small field in the channel and a usual density. The first choice broke bonds as it aged, and this is a later one. The cell was aged until 47 anneals and pushes with PET-MAD proposed nothing that r²SCAN put 0.01 eV lower. r²SCAN then relaxed its atoms and its period. A real interface has many local structures, and this is only one.", "method": "Plane-wave PAW DFT in our DFT code, with waves that fade out about a cutoff of 510 eV and end at 561, the one k-point (¼, ¼, ¼) and 0.01 eV of Gaussian smearing. A model of springs sketched routes for this step, with its possible partners and the sides from which they meet. A learned potential followed those, and proposed 3 routes. The meta-GGA r²SCAN took a single point at each one's top, and relaxed the ends of the lowest 1, with all atoms free in a fixed lattice. It ran a climbing-image nudged elastic band of five inner images on 1 of them. That path dipped under an end, so it was run again from the dip. The screened hybrid HSE06 then relaxed that route's ends and band again. The values in the double range-separated hybrid HISS are single points on HSE06's structures. The values in r²SCAN+rVV10 and the GGA RPBE are single points on r²SCAN's structures. The periodic images of each stage's fitted dipole are removed by this study's own model of layered dielectrics. Every functional's start, top and end were solved with a search for lower electronic states. This is one step at one site of one model, and another mechanism can be lower. The energies have no vibrations, tunnelling or temperature.", "known_errors": "Against 10 measured activation energies of H₂'s reaction with dangling bonds and of the H's loss, with zero-point terms, HSE06 was 0.35 eV off on average (16% of their size). That missed our marks, but beat predicting no change between like cases. The others' mean misses were: HISS 0.36 eV (17%), r²SCAN 0.39 eV (18%). At the Si and Ge of a channel, its barriers counted from H₂ in the gas were on average 0.33 eV too low (21%), and its energies to free an H atom 0.48 eV too high (18%). Some of the measured barriers count from H₂ dissolved in the oxide, which could move that first error by 0.1 eV (6%) either way. Those are all in Si, SiGe, SiC or SiO₂, and no other material's, passivant's or step's energy was checked. In 162 cases drawn at random, a wider search from another seed found a top over 0.1 eV lower in r²SCAN for 11, by up to 1.05 eV (65% of its barrier). In 124 cases, VASP's r²SCAN barrier on the same structures differed by 0.01 eV on average (0.9%).", "conventions": "The reaction energy is the end's less the start's. Each is this route's own local minimum, with the reactants or the products side by side, and their lowest form can lie well under it. Atoms keep their numbers in the clean stack, but for added ones and the site's own H, which follow those, and z runs across the layers. Each near atom is given in one periodic image, so a bond may cross the cell's edge. An IAO charge is an atom's charge in our DFT code's intrinsic atomic orbitals.", "bonds_in_HSE06": {"broken": ["Si177–H245", "H246–H247"], "formed": ["Si177–H246", "H245–H247"]}, "barrier_eV": {"HSE06": 2.01, "HISS": 2.18, "r²SCAN": 1.94, "r²SCAN+rVV10": 1.92, "RPBE": 1.88}, "reverse_barrier_eV": {"HSE06": 2.58, "HISS": 2.74, "r²SCAN": 2.55, "r²SCAN+rVV10": 2.55, "RPBE": 2.51}, "reaction_energy_eV": {"HSE06": -0.58, "HISS": -0.56, "r²SCAN": -0.62, "r²SCAN+rVV10": -0.63, "RPBE": -0.63}, "eV over the neutral passivated site alone and H₂ in the gas": {"start": {"HSE06": 0.84, "HISS": 0.77, "r²SCAN": 0.8, "r²SCAN+rVV10": 0.7, "RPBE": 1.17}, "top": {"HSE06": 2.85, "HISS": 2.96, "r²SCAN": 2.73, "r²SCAN+rVV10": 2.62, "RPBE": 3.05}, "end": {"HSE06": 0.27, "HISS": 0.21, "r²SCAN": 0.18, "r²SCAN+rVV10": 0.06, "RPBE": 0.54}}, "agreement_of_the_functionals": {"spread_of_the_barrier": "0.30 eV, or 15% of HSE06's barrier", "all_give_the_reaction_energy_one_sign": true}, "paths": {"HSE06": {"distance_along_it_angstrom": [0.0, 1.57, 3.15, 4.42, 5.85, 7.09, 8.14], "uncorrected_energy_eV": [0.0, 0.26, 2.01, 0.29, -0.5, -0.57, -0.58], "lengths_angstrom": {"Si177–H245": [1.46, 1.46, 1.68, 2.25, 2.66, 2.89, 2.87], "Si177–H246": [2.71, 2.3, 1.62, 1.46, 1.45, 1.45, 1.45], "H245–H247": [2.56, 1.82, 1.04, 0.74, 0.74, 0.74, 0.74], "H246–H247": [0.74, 0.74, 1.08, 1.75, 2.04, 2.57, 2.22]}}, "r²SCAN": {"distance_along_it_angstrom": [0.0, 1.03, 2.46, 3.44, 5.26, 6.65, 7.2], "uncorrected_energy_eV": [0.0, 0.11, 0.63, 1.94, -0.25, -0.57, -0.62], "lengths_angstrom": {"Si177–H245": [1.46, 1.46, 1.48, 1.68, 2.46, 2.8, 2.86], "Si177–H246": [2.71, 2.5, 2.14, 1.63, 1.45, 1.45, 1.45], "H245–H247": [2.57, 2.03, 1.69, 1.06, 0.74, 0.74, 0.74], "H246–H247": [0.74, 0.73, 0.74, 1.06, 1.88, 2.41, 2.24]}}}, "hydrogen's_vibrations_in_r²SCAN": {"moving_atoms_with_all_others_held": ["H245", "H246", "H247"], "harmonic_modes_per_cm": {"start": [341, 475, 562, 687, 807, 828, 849, 2341, 4400], "top": ["1359i", 370, 590, 894, 1334, 1399, 1793, 1982, 2087], "end": [317, 336, 354, 388, 528, 812, 866, 2361, 4427]}, "zero_point_energy_to_add_eV": {"barrier": {"H": -0.052, "D": -0.037}, "reverse_barrier": {"H": 0.004, "D": 0.003}, "reaction_energy": {"H": -0.056, "D": -0.04}}}, "rates": {"about": "Estimates as (kT/h) exp(−barrier/kT), with any zero-point term above, and with no entropy or tunnelling. They are for atoms that already lie as at that end, so the supply of a reactant isn't in them. A barrier under 0.15 eV has none, nor has a path with no top between its ends, or an end that is held or that lies over a dip. The isotope ratio is from the harmonic partition functions of the modes above. An error of 0.1 eV is a factor of 18 at 125 °C, and of 6 at 400 °C.", "forward at 125 °C": {"log10_per_second": {"HSE06": -11.9, "HISS": -14.0, "r²SCAN": -11.0, "r²SCAN+rVV10": -10.7, "RPBE": -10.2}, "spread_in_decades": 3.8, "rate_over_that_with_D_for_every_moving_H": 2.3}, "forward at 400 °C": {"log10_per_second": {"HSE06": -1.5, "HISS": -2.8, "r²SCAN": -1.0, "r²SCAN+rVV10": -0.8, "RPBE": -0.5}, "spread_in_decades": 2.3, "rate_over_that_with_D_for_every_moving_H": 2.1}, "reverse at 125 °C": {"log10_per_second": {"HSE06": -19.8, "HISS": -21.8, "r²SCAN": -19.4, "r²SCAN+rVV10": -19.4, "RPBE": -18.9}, "spread_in_decades": 2.9, "rate_over_that_with_D_for_every_moving_H": 1.8}, "reverse at 400 °C": {"log10_per_second": {"HSE06": -6.2, "HISS": -7.4, "r²SCAN": -6.0, "r²SCAN+rVV10": -6.0, "RPBE": -5.7}, "spread_in_decades": 1.7, "rate_over_that_with_D_for_every_moving_H": 1.9}}, "electrons_in_HSE06": {"gap of Si, eV": 1.13, "start": {"iao_charges": {"H245": -0.12, "H246": -0.01, "H247": 0.0, "Si177": 1.34}}, "top": {"iao_charges": {"H245": -0.16, "H246": -0.16, "H247": 0.17, "Si177": 1.41}}, "end": {"iao_charges": {"H245": 0.01, "H246": -0.13, "H247": -0.01, "Si177": 1.35}}}, "ends_in_HSE06": {"start": [{"atom": "H245", "bonds_angstrom": {"Si177": 1.457}}, {"atom": "H246", "bonds_angstrom": {"H247": 0.741}}, {"atom": "H247", "bonds_angstrom": {"H246": 0.741}}, {"atom": "Si177", "bonds_angstrom": {"H245": 1.457, "O224": 1.629, "N145": 1.736, "N136": 1.737}, "bond_angles_degrees": [101.9, 106.6, 108.1, 111.1, 111.2, 116.7]}], "end": [{"atom": "H245", "bonds_angstrom": {"H247": 0.742}}, {"atom": "H246", "bonds_angstrom": {"Si177": 1.454}}, {"atom": "H247", "bonds_angstrom": {"H245": 0.742}}, {"atom": "Si177", "bonds_angstrom": {"H246": 1.454, "O224": 1.63, "N145": 1.736, "N136": 1.743}, "bond_angles_degrees": [100.7, 108.1, 108.5, 111.6, 113.4, 113.7]}]}, "near_atoms_in_HSE06_angstrom": {"start": {"H247": [0.57, -1.26, 1.91], "H245": [-0.23, -0.19, -0.27], "H246": [-0.06, -1.66, 1.9], "Si177": [0.52, -1.36, -0.73], "O230": [0.06, 1.4, 1.57], "O224": [2.13, -1.11, -0.59], "N145": [0.14, -2.87, 0.03], "N136": [0.34, -1.6, -2.44], "O231": [-1.63, 1.86, -1.53], "H168": [-1.91, -2.0, 0.92], "O220": [-2.19, -1.49, -1.53], "Si205": [1.33, 1.38, 2.52], "H174": [0.01, 2.08, -2.44], "O241": [-1.44, -0.05, 3.0], "N163": [2.04, -0.18, 2.74], "Si184": [-1.27, -1.36, -2.87], "N149": [2.64, 1.94, 1.62], "Si196": [2.94, -2.53, -0.78], "N173": [0.37, 2.55, -3.26], "Si197": [1.23, -3.88, 1.02], "Si190": [0.95, -3.15, -2.9], "Si182": [-0.4, -4.3, -0.81], "Si203": [-1.02, -0.94, 4.31], "O239": [2.23, -3.43, -1.94], "N131": [1.34, 4.18, -1.41], "Si217": [1.89, -1.14, 4.14], "N147": [-1.04, -2.61, 3.84], "Si118": [1.88, 1.99, -3.89], "N138": [3.13, 2.44, -2.7], "Si180": [2.96, 3.8, -1.63], "N132": [1.9, -2.83, 3.99], "Si200": [0.36, -3.58, 4.02]}, "top, those over 0.1 Å from the start": {"H247": [0.0, 0.0, 0.0], "H245": [0.07, 0.24, -1.01], "H246": [0.14, -0.7, 0.8], "Si177": [0.56, -1.33, -0.64], "O230": [0.05, 1.5, 1.55], "H168": [-1.85, -2.07, 1.08], "O241": [-1.33, -0.07, 2.94]}, "end, those over 0.1 Å from the start": {"H247": [1.08, 1.46, -0.69], "H245": [1.69, 1.22, -1.05], "H246": [-0.25, -0.24, -0.17], "N145": [0.14, -2.86, 0.15], "H168": [-1.86, -2.08, 1.07], "O241": [-1.35, -0.13, 2.92], "N163": [1.98, -0.26, 2.69]}}, "run_times": ["r²SCAN relaxation in our DFT code (244 atoms): 43 s on 16 vCPUs (AMD EPYC).", "r²SCAN single point with a search for lower states in our DFT code (244 atoms): 87 s on 16 vCPUs (AMD EPYC).", "sketches of the reaction's routes from a model of springs: 4 s on 2 vCPUs (Intel Xeon).", "searches for saddles and their ends with a learned potential, and not DFT (246 atoms): 24 s on one shared H100.", "r²SCAN single point in our DFT code, 3 runs (246 atoms): 35 to 138 s each on 16 vCPUs (AMD EPYC, Intel Xeon).", "r²SCAN relaxation of a reaction's end in our DFT code, 4 runs (246 atoms): 62 to 235 s each on 16 vCPUs (AMD EPYC, Intel Xeon).", "r²SCAN elastic band in our DFT code, 2 runs (246 atoms): 1,158 to 1,487 s each on 16 vCPUs (AMD EPYC).", "r²SCAN single point with a search for lower states in our DFT code, 3 runs (246 atoms): 11 s each on one H100.", "HSE06 relaxation in our DFT code (244 atoms): 251 s on 16 vCPUs (AMD EPYC).", "HSE06 single point with a search for lower states in our DFT code (244 atoms): 364 s on 32 vCPUs (AMD EPYC).", "HSE06 relaxation of a reaction's end in our DFT code, 2 runs (246 atoms): 15 to 24 s each on one H100.", "HSE06 elastic band in our DFT code (246 atoms): 120 s on one H100.", "HSE06 single point with a search for lower states in our DFT code, 3 runs (246 atoms): 30 to 40 s each on one H100.", "HISS single point with a search for lower states in our DFT code, 3 runs (246 atoms): 46 to 57 s each on one H100.", "HISS single point with a search for lower states in our DFT code (244 atoms): 365 s on 32 vCPUs (AMD EPYC).", "RPBE single point with a search for lower states in our DFT code, 3 runs (246 atoms): 9 to 19 s each on one H100.", "RPBE single point with a search for lower states in our DFT code (244 atoms): 56 s on 16 vCPUs (AMD EPYC).", "r²SCAN+rVV10 single point with a search for lower states in our DFT code, 3 runs (246 atoms): 12 to 16 s each on one H100.", "r²SCAN+rVV10 single point with a search for lower states in our DFT code (244 atoms): 101 s on 16 vCPUs (AMD EPYC).", "r²SCAN displacements of hydrogen in our DFT code, 3 runs (246 atoms): 362 to 783 s each on 16 vCPUs (AMD EPYC, Intel Xeon, Intel Xeon 6975P-C)."]}